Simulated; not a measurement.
{"formula": "YTaIr2Al", "space_group": "I-4m2", "property": "Mössbauer parameters", "of": {"nucleus": "193Ir"}, "method": {"name": "r²SCAN", "program": "dft", "known_error": "These runs use's own PAW data, which differ from the ground state's."}, "notes": ["Spin–orbit coupling is left out, which can move the gradients at and beside Ta and Ir. In our tests it moved some heavy elements' by next to nothing, and Bi's in Bi₂Se₃ by over half."], "values": {"sites": {"Ir": {"isomer_shift_mm_per_s": 2.2, "quadrupole_splitting_mm_per_s": -3.9, "Vzz_1e21_V_per_m2": -23.4, "asymmetry": 0.7, "Vzz_axis": "along c (towards a neighbouring Ir)"}}}, "structure": {"cell": {"a": 4.11, "c": 11.28}, "sites": [["Y", "2a", 0, 0, 0], ["Ta", "2c", 0, 0.5, 0.25], ["Ir", "4e", 0, 0, 0.3861], ["Al", "2d", 0, 0.5, 0.75]], "relaxed_in": "r²SCAN", "starting_structure": "a calculated one from the Alexandria database"}, "ground_state": {"method": "r²SCAN", "program": "dft", "energy_above_hull_meV_per_atom": 38, "magnetic_order": "none"}, "notes_on_the_results": {"notes": ["The parameters are for atoms at rest. Velocities are for the γ ray of 73 keV. The splitting has the sign of eQVzz, for the ground level's tabulated quadrupole moment Q of +751 mb (Stone, IAEA, INDC(NDS)-0833, 2021).", "By Löwdin's projections in the DFT code, Ir's d orbitals hold 8.02 electrons, and dxy + dx²−y² − (dxz + dyz)/2 − dz² is +0.14, with z along the axis of Vzz. These counts move charge from anions to cations, so they compare only between sites with like neighbours, and to about 0.03 electron. A positive imbalance makes Vzz more positive, but uneven p orbitals, which aren't counted, often outweigh it.", "The isomer shift is against Ir metal, from the density at the nucleus by a straight line that is fitted to the measured shifts of 7 sites. So few sites make the known error itself unsure, and five of them are complex ions, which we calculated in salts of our own choice."]}, "run_times": {"this_property": ["r²SCAN single point with electric field gradients (5 atoms, 4,000 k-points): 3.2 min on 4 vCPUs (Intel Xeon).", "r²SCAN single point with electric field gradients on a coarser k-mesh as a check (5 atoms, 1,944 k-points): 64 s on 4 vCPUs (Intel Xeon).", "r²SCAN single point (5 atoms, 864 k-points): 15 s on 4 vCPUs (AMD EPYC).", "Together these used 18 vCPU-minutes."]}}